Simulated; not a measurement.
{"formula": "BaBiCoO4", "space_group": "P-1", "property": "refractive index and optical absorption", "method": {"name": "r²SCAN+U by independent particles, moved to HSE06's gap, without excitons, local fields, phonons or spin–orbit coupling", "program": "dft", "known_error": "We have no test on magnets, and in our tests on 54 other crystals with direct gaps over 1.2 eV, it missed the refractive index measured below the gap by 3% on average."}, "notes": ["In a magnet one shift for all transitions is crude, and those within an ion's own shell, which colour many such crystals, are missing. If p, d or f levels of Bi form a band edge, spin–orbit coupling mixes them, which can brighten a weak or forbidden transition, though not one that parity forbids, and can shrink the spread between polarisations.", "The onsets share the error of HSE06's gap. In our tests on 44 magnetic insulators of 3d metals, HSE06 missed the measured gap, mostly an edge of absorption, by 0.7 eV on average, and was usually too wide.", "The remaining notes are on the crystal's structure and ground state.", "In our tests on oxides, the gap in r²SCAN with a U missed measured ones by 0.5 eV on average, and was about as often too wide as too narrow.", "r²SCAN+U can choose the wrong magnetic order, or give one to a crystal that really has none.", "With a U, an order of the d orbitals can distort a crystal far more than it really does."], "values": {"refractive_index_at_long_wavelengths": 1.98, "electronic_permittivity": 3.94, "refractive_index_at_589_nm": 2.05, "refractive_index_at_589_nm_by_polarisation": {"at 45° from c": 1.97, "at 24° from a": 2.04, "at 33° from b": 2.14}, "birefringence_at_long_wavelengths": 0.136, "birefringence_at_589_nm": 0.165, "abbe_number": 20, "onset_of_direct_absorption_at_1_per_μm_eV": 3.65, "onset_above_band_gap_eV": 0.03, "onset_of_direct_absorption_at_10_per_μm_eV": 4.09, "direct_absorption_at_589_nm_per_μm": 0, "efficiency_of_an_ideal_solar_cell_0.5_μm_thick_by_direct_absorption_percent": 0.6}, "structure": {"cell": {"a": 5.491, "b": 6.892, "c": 7.671, "alpha": 65.92, "beta": 77.62, "gamma": 89.33}, "sites": [["Ba", "2i", 0.2457, 0.2387, 0.0244], ["Bi", "2i", 0.4058, 0.2322, 0.5298], ["Co", "2i", 0.1387, 0.6725, 0.2937], ["O", "2i", 0.0638, 0.0933, 0.7338], ["O", "2i", 0.2241, 0.5741, 0.1141], ["O", "2i", 0.2343, 0.5038, 0.5512], ["O", "2i", 0.438, 0.8711, 0.2309]], "relaxed_in": "r²SCAN+U (U = 2.3 eV on Co)", "starting_structure": "a calculated one from the Alexandria database"}, "ground_state": {"method": "r²SCAN+U", "program": "dft", "energy_above_hull_meV_per_atom": 92, "magnetic_order": "antiferromagnetic"}, "notes_on_the_results": {"notes": ["Every transition is moved up by 1.35 eV, which makes the least direct gap 3.64 eV, as in HSE06. The band gap in HSE06 is 3.62 eV, and without phonons nothing is absorbed between the two.", "The transition across r²SCAN+U's least direct gap is forbidden or nearly so: its Kane energy 2|p|²/m is under 0.01 eV. The first transition at that point whose mean Kane energy is 1 eV or more lies 2.61 eV higher.", "Some polarisation reaches 1 per μm at 3.64 eV, and at 3.90 eV all of them do, a spread of 0.26 eV. The first polarisation lies at 15° from a and the last at 48° from c, 69° apart. In between, the strongest absorption falls back to 1.9 per μm, at 3.80 eV.", "Up to 11 eV, the mean ε₂, smoothed by 0.1 eV, has a peak of 4.6 at 6.6 eV.", "The remaining notes are on the crystal's structure and ground state.", "The crystal's relaxation began in space group P2_1/m with 14 atoms in the primitive cell, and didn't keep that symmetry."]}, "run_times": {"this_property": ["HSE06 single point with band energies (28 atoms, 18 k-points, bands at 7 k-points, spin-polarised): 50 s on 32 vCPUs (AMD EPYC).", "r²SCAN+U single point with independent-particle optics (28 atoms, 90 k-points, 274 bands, k·p interpolation between the k-points, spin-polarised): 3.7 min on 16 vCPUs (AMD EPYC).", "r²SCAN+U single point with independent-particle optics (28 atoms, 90 k-points, 1 k-point for the optics, 84 empty bands, spin-polarised): 1.7 min on 16 vCPUs (AMD EPYC).", "Together these used 1.9 vCPU-hours."]}}